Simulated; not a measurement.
{"formula": "Ca6RhPd5", "space_group": "Cmmm", "property": "orbital make-up of the electronic states", "method": {"name": "r²SCAN, with Löwdin's projections of the states", "program": "our DFT code", "known_error": "In our tests on 61 crystals, our DFT code and VASP agreed within 0.05 eV on a centre and 1 point on a share nine times in ten, but another choice of orbitals often changes a share by 10 to 60% of itself, and typically moves a centre by 0.1 eV, or by 0.3 for an early metal's d and 0.7 for a metal's p."}, "notes": ["Our DFT code projects the states on free atoms' orbitals, made orthogonal by Löwdin's method, and our own script averages over energy, so counts and shares are approximate.", "A shell's centre is the mean energy of the middle 80% of its filled states, over all its element's atoms, and its marks are the means around their 10% and 90% points. Its count includes its share of the bonds, so a formally empty shell has one too.", "Energies are from the Fermi level, and states are counted down to −12 eV. A shell may have gaps between its marks, so its centre is a mean and needn't be a level. Weight in a distant band can pull a mark far out, and the centre too.", "Densities of states are of both spins, and are converged to about 5%, except beside narrow peaks and in dips. Those at the Fermi level are averaged over about 0.1 eV, so beside a steep edge they take in its tail.", "The rest of the states lies in shells that aren't named, such as most elements' outer s, or in no orbital, as between the atoms. Most metals' empty p shells aren't projected on, so their neighbours' counts and shares take in part of that weight.", "The empty d shell of Ca is projected on for the shares, and not for the counts.", "The d shell of Ca is wide enough to take in part of the neighbours' states, so its weight at the Fermi level can be too high."], "structure": {"cell": {"a": 4.925, "b": 14.769, "c": 6.972}, "sites": [["Ca", "4k", 0, 0, 0.2472], ["Ca", "8n", 0, 0.3353, 0.2489], ["Rh", "2b", 0.5, 0, 0], ["Pd", "2c", 0.5, 0, 0.5], ["Pd", "4i", 0, 0.1667, 0], ["Pd", "4j", 0, 0.1682, 0.5]], "relaxed_in": "r²SCAN", "starting_structure": "a calculated one from the Alexandria database"}, "values": {"filled_shells": {"Rh 4d": {"electrons_per_atom": 9.0, "centre_eV": -1.53, "lower_mark_eV": -2.6, "upper_mark_eV": -1.0}, "Pd 4d": {"electrons_per_atom": 9.7, "centre_eV": -2.68, "lower_mark_eV": -3.3, "upper_mark_eV": -1.9}}, "states_at_the_fermi_level_per_eV_per_atom": 0.34, "mean_states_per_eV_per_atom_in_ranges_from_the_fermi_level": {"−1.5 to 0 eV": 0.7, "−0.3 to 0 eV": 0.41, "0 to 0.3 eV": 0.34, "0 to 1.5 eV": 0.43}, "shares_at_the_fermi_level_percent": {"Ca 3d": 36, "Pd 4d": 17, "Rh 4d": 10, "the rest": 38}, "states_at_the_fermi_level_per_eV_per_atom_of_its_element": {"Ca 3d": 0.24, "Rh 4d": 0.43, "Pd 4d": 0.14}}, "ground_state": {"method": "r²SCAN", "program": "our DFT code", "energy_above_hull_meV_per_atom": 37, "magnetic_order": "none"}, "notes_on_the_results": {"notes": ["Within 1.5 eV of the Fermi level the density of states, per eV and atom and averaged over about 0.1 eV, is highest (2.33) at −1.45 eV. It stays above half of that from −1.63 to −1.27 eV, which reaches beyond those 1.5 eV. Within 1.5 eV of the Fermi level it is lowest (0.28) at +0.55 eV."]}, "run_times": {"this_property": ["Our DFT code, r²SCAN single point with density of states, 2 runs (12 atoms, 320 k-points, 1,960-point k-mesh for the density of states): 49 to 54 s each on 16 vCPUs (AMD EPYC).", "Of these, the runs added for the analysis of the shells (methods run: r²SCAN) used 13 vCPU-minutes.", "Of these, the runs added for the analysis of the Fermi level (methods run: r²SCAN) used 14 vCPU-minutes.", "A calculation may also rest on runs that weren't added for it."]}}